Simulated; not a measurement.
{"formula": "Ba2Ir4Sn3Sb", "space_group": "P-4m2", "property": "Mössbauer parameters", "of": {"nucleus": "121Sb"}, "method": {"name": "r²SCAN", "program": "dft", "known_error": "In our tests its isomer shifts missed 16 measured ones by 0.5 mm/s on average, and its quadrupole couplings missed 83 measured ones of various elements, three of them Sb's, by 10% in the median."}, "notes": ["The parameters are for atoms at rest. Velocities are for the γ ray of 37.13 keV. The coupling is eQVzz, for the ground level's tabulated quadrupole moment Q of −543 mb (Stone, IAEA, INDC(NDS)-0833, 2021).", "The isomer shift is against InSb, from the density at the nucleus by a straight line that is fitted to the measured shifts of 16 sites. In our tests that line put InSb itself at +0.47 mm/s, and not at zero. How well it ranks similar crystals hasn't been tested.", "Spin–orbit coupling is left out, which can move the gradients at and beside Ir, Sn and Sb. In our tests it moved some heavy elements' by next to nothing, and Bi's in Bi₂Se₃ by over half."], "structure": {"cell": {"a": 4.644, "c": 10.777}, "sites": [["Ba", "2g", 0, 0.5, 0.2467], ["Ir", "1a", 0, 0, 0], ["Ir", "1b", 0.5, 0.5, 0], ["Ir", "2g", 0, 0.5, 0.6229], ["Sn", "1c", 0.5, 0.5, 0.5], ["Sn", "2g", 0, 0.5, 0.8741], ["Sb", "1d", 0, 0, 0.5]], "relaxed_in": "r²SCAN", "starting_structure": "a calculated one from the Alexandria database"}, "values": {"sites": {"Sb": {"isomer_shift_mm_per_s": 1.4, "quadrupole_coupling_mm_per_s": 5.42, "Vzz_1e21_V_per_m2": -12.4, "asymmetry": 0, "Vzz_axis": "along c"}}}, "ground_state": {"method": "r²SCAN", "program": "dft", "energy_above_hull_meV_per_atom": 59, "magnetic_order": "none"}, "notes_on_the_results": {"notes": ["By Löwdin's projections, Sb's valence shell holds 1.52 s and 3.23 p electrons, of which the p orbital along the axis of Vzz holds 1.17 electrons, and the two across it 1.03 each on average. These counts move charge from anions to cations, so they compare only between sites with like neighbours, and to about 0.03 electron. In our tests an imbalance of under 0.2 electron followed the gradient poorly. In a few test crystals an s electron was worth about −19 mm/s of shift, and a p electron +1."]}, "run_times": {"this_property": ["r²SCAN single point with electric field gradients (10 atoms, 1,690 k-points): 37 s on 16 vCPUs (AMD EPYC).", "r²SCAN single point with electric field gradients (10 atoms, 784 k-points): 59 s on 4 vCPUs (AMD EPYC).", "r²SCAN single point (10 atoms, 384 k-points): 44 s on 4 vCPUs (AMD EPYC).", "Together these used 17 vCPU-minutes."]}}